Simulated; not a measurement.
{"formula": "LaAlO3", "space_group": "R-3c", "property": "band gap", "method": {"name": "HSE06, without phonons or spin–orbit coupling, but for the values that name the coupling", "program": "dft"}, "notes": ["Coordinates of k are in the reciprocal axes of the conventional cell."], "structure": {"cell": {"a": 5.368, "c": 13.11}, "sites": [["La", "6a", 0, 0, 0.25], ["Al", "6b", 0, 0, 0], ["O", "18e", 0.4704, 0, 0.25]], "relaxed_in": "r²SCAN", "starting_structure": "a measured one from the Crystallography Open Database"}, "values": {"band_gap_eV": 5.31, "gap_type": "indirect", "valence_top_at": "zone-boundary point k = (0, 0.5, 1)", "conduction_bottom_at": "Γ", "least_direct_gap_eV": 5.38, "least_direct_gap_at": "Γ", "band_gap_with_spin_orbit_eV": 5.31}, "measured": ["The measured band gap is 5.6 eV, an indirect gap, at room temperature, from Tauc plots, on a single crystal, taken here to be of the form with space group R-3c (Nepomniashchaia et al., Optical Materials Express, 2022).", "A measured gap includes the effects of vibrations and of spin–orbit coupling, which usually narrow it, and an optical one is lower again by the exciton's binding. Where the gap is indirect, a value that isn't said to be direct or indirect may be the lowest direct gap.", "Measured: band gap 5.6 eV (perovskite)."], "ground_state": {"method": "r²SCAN", "program": "dft", "energy_above_hull_meV_per_atom": 0, "band_gap_eV": 4.38, "magnetic_order": "none"}, "notes_on_the_results": {"notes": ["Spin–orbit coupling doesn't change the gap in r²SCAN on this structure, and so is taken not to change HSE06's."], "on_the_method": {"known_error": "In our tests on crystals other than halides to which it gave 4 to 6 eV, HSE06 missed 14 measured band gaps by 0.4 eV on average, nearly always too narrow, and 28 edges of absorption by as much, either way."}}, "run_times": {"this_property": ["HSE06 single point with band energies (10 atoms, 4×4×4 k-mesh, bands at 1 k-point): 16 s on 16 vCPUs (AMD EPYC).", "r²SCAN+SOC single point with band energies (10 atoms, 108 k-points, with a search for the band edges): 37 s on 16 vCPUs (AMD EPYC).", "Together these used 14 vCPU-minutes.", "Of these, the runs added for a study of the band edges with spin–orbit coupling used 9.9 vCPU-minutes."]}}